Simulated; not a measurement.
{"formula": "MnPd3In2", "space_group": "P4/mmm", "property": "altermagnetism and spin splitting", "method": {"name": "r²SCAN", "program": "dft", "known_error": "Its classing of a given order agreed with a second analysis for all 137 antiferromagnets in our tests, so it is as sure as the calculated order and structure."}, "notes": ["The remaining notes are on the crystal's structure and ground state.", "r²SCAN can give a metal moments that are too large, or that the real one lacks, and can choose the wrong order."], "structure": {"cell": {"a": 3.236, "c": 9.528}, "sites": [["Mn", "1a", 0, 0, 0], ["Pd", "1d", 0.5, 0.5, 0.5], ["Pd", "2h", 0.5, 0.5, 0.1557], ["In", "2g", 0, 0, 0.3256]], "relaxed_in": "r²SCAN", "starting_structure": "a calculated one from the Alexandria database"}, "values": {"is_altermagnet": false, "largest_spin_moment_within_a_sphere_μB": 4.17}, "ground_state": {"method": "r²SCAN", "program": "dft", "energy_above_hull_meV_per_atom": 27, "magnetic_order": "antiferromagnetic"}, "notes_on_the_results": {"notes": ["In the calculated order, spins are parallel out to 9.15 Å, and opposed in all of the Mn–Mn pairs at 9.53 Å and in none at 9.71 Å. The real crystal's pattern can be another.", "It isn't an altermagnet, since a translation takes one spin's atoms to the other's, which makes the two spins' bands the same at every k-point. None of the orders that were searched is one."]}}